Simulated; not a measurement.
{"formula": "Ti7Rh", "space_group": "Immm", "property": "electric field gradients and quadrupole couplings", "method": {"name": "r²SCAN", "program": "dft", "known_error": "In our tests on 74 crystals, none a known magnet or with a U, 83 quadrupole couplings lay typically 10% from the measured ones, but small ones can be far off, and in four salts with nearly degenerate d orbitals Fe's Mössbauer splittings were mostly 1.6 to 3 times too large."}, "notes": ["The gradients are for atoms at rest. Vzz is the tensor's principal value of largest size. A coupling is the size of eQVzz/h, for the isotope's tabulated quadrupole moment Q (Stone, IAEA, INDC(NDS)-0833, 2021). A site's number counts its element's sites in the structure's order.", "The gradients are those of the magnetic state, whose order, uneven filling of the orbitals or slight distortion can give a site a gradient or an asymmetry that the structure's symmetry forbids. Where it makes a site's atoms differ, the largest is given. An NQR line leaves out the hyperfine field of that order, which would split it."], "caution": "Some of these results are doubtful; see the notes after them.", "values": {"sites": {"Ti1": {"Vzz_1e21_V_per_m2": 2.04, "asymmetry": 0.35, "Vzz_axis": "along a", "isotope": "49Ti", "quadrupole_coupling_size_MHz": 12.2, "highest_NQR_line_MHz": 2.58}, "Ti2": {"Vzz_1e21_V_per_m2": 2.55, "asymmetry": 0.56, "Vzz_axis": "along b", "isotope": "49Ti", "quadrupole_coupling_size_MHz": 15.2, "highest_NQR_line_MHz": 3.15}, "Ti3": {"Vzz_1e21_V_per_m2": 2.16, "asymmetry": 0.14, "Vzz_axis": "along b", "isotope": "49Ti", "quadrupole_coupling_size_MHz": 12.9, "highest_NQR_line_MHz": 2.76}, "Ti4": {"Vzz_1e21_V_per_m2": 2.59, "asymmetry": 0.12, "Vzz_axis": "along b", "isotope": "49Ti", "quadrupole_coupling_size_MHz": 15.5, "highest_NQR_line_MHz": 3.31}, "Rh": {"Vzz_1e21_V_per_m2": -5.94, "asymmetry": 0.38}}}, "structure": {"cell": {"a": 3.091, "b": 4.525, "c": 18.902}, "sites": [["Ti", "2a", 0, 0, 0], ["Ti", "4i", 0, 0, 0.2644], ["Ti", "4j", 0.5, 0, 0.1312], ["Ti", "4j", 0.5, 0, 0.3894], ["Rh", "2c", 0.5, 0.5, 0]], "relaxed_in": "r²SCAN", "starting_structure": "a calculated one from the Alexandria database"}, "ground_state": {"method": "r²SCAN", "program": "dft", "energy_above_hull_meV_per_atom": 48, "magnetic_order": "antiferromagnetic"}, "notes_on_the_results": {"notes": ["At Rh, a coarser mesh of k-points may change the gradient by up to a quarter, or by 0.04 × 10²¹ V/m² where it is small.", "The remaining notes are on the crystal's structure and ground state.", "Only some starts reach its moments, and DFT often gives such a metal moments that the real one lacks, so this one's may not be real."]}, "run_times": {"this_property": ["r²SCAN single point with electric field gradients, 2 runs (16 atoms, spin-polarised): 93 s (360 k-points) and 3.0 min (768 k-points) on 16 vCPUs (AMD EPYC)."]}}